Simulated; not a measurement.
{"formula": "Mn3SiC", "space_group": "Cmcm", "property": "magnetic moments under pressure", "method": {"name": "r²SCAN, from cells of slightly less and more volume with the shape and atoms relaxed, at 0 K", "program": "dft", "known_error": "In our tests of r²SCAN on three strongly magnetic metals, the net moment's fall with pressure was within 12% of the measured one in two of them, but three times too small in YFe₂, and in 29 crystals whose d ln m/d ln V was 1 or more, another meta-GGA found no magnetic order in half, and typically differed by a factor of two in the rest."}, "notes": ["r²SCAN can give V, Cr or Mn moments that are too large, or that the real metal lacks, and may then make it far too soft. In one test, on ten metals in which a third or more of the atoms were of those elements and had at least 1 μB, three bulk moduli were 24 to 43% below the measured ones, and the rest within 18%.", "The remaining notes are on the crystal's structure and ground state.", "r²SCAN can give a metal moments that are too large, or that the real one lacks, and can choose the wrong order."], "structure": {"cell": {"a": 2.898, "b": 9.942, "c": 7.57}, "sites": [["Mn", "4c", 0, 0.0494, 0.25], ["Mn", "8f", 0, 0.3656, 0.0403], ["Si", "4c", 0, 0.7473, 0.25], ["C", "4a", 0, 0, 0]], "relaxed_in": "r²SCAN", "starting_structure": "a calculated one, made by putting other elements into a structure from the Materials Project or the Crystallography Open Database and relaxing it with the learned potential PET-OMat"}, "values": {"log_moment_slope_with_log_volume": 0.85, "hydrostatic_bulk_modulus_GPa": 186}, "ground_state": {"method": "r²SCAN", "program": "dft", "energy_above_hull_meV_per_atom": 0, "magnetic_order": "ferromagnetic"}, "notes_on_the_results": {"notes": ["With 2% less and more volume (steps of 0.02 in ln V), and the shape and atoms relaxed, in the same magnetic order, the pressure changes by +3.89 and −3.56 GPa, which is a bulk modulus of 186 GPa. Each 1% of volume changes a by 0.28%, b by 0.45% and c by 0.27%.", "The integral of the spin density's size, which is 1.74 μB per atom, changes by −1.71% when squeezed and by +1.68% when stretched, so d ln m/d ln V is 0.85. The net moment changes by −0.092 and +0.089 μB per formula unit."]}, "run_times": {"this_property": ["r²SCAN relaxation in a fixed cell, 8 runs (10 atoms, 864 k-points, spin-polarised): from 23 s (1 step) to 39 s (4 steps) on 16 vCPUs (AMD EPYC), summing to 3.8 min."]}}